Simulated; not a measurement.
{"formula": "C18H8Cl2CuI2N2O2", "space_group": "P2_1/c", "property": "electric field gradients and quadrupole couplings", "method": {"name": "r²SCAN+rVV10", "program": "dft", "known_error": "In our tests on 74 crystals, none a known magnet or with a U, 83 quadrupole couplings lay typically 10% from the measured ones, but small ones can be far off, and in four salts with nearly degenerate d orbitals Fe's Mössbauer splittings were mostly 1.6 to 3 times too large."}, "notes": ["The gradients are for atoms at rest. Vzz is the tensor's principal value of largest size. A coupling is the size of eQVzz/h, for the isotope's tabulated quadrupole moment Q (Stone, IAEA, INDC(NDS)-0833, 2021). A site's number counts its element's sites in the structure's order.", "Spin–orbit coupling is left out, which can move the gradients at and beside I. In our tests it moved some heavy elements' by next to nothing, and Bi's in Bi₂Se₃ by over half.", "The gradients are those of the magnetic state, whose order, uneven filling of the orbitals or slight distortion can give a site a gradient or an asymmetry that the structure's symmetry forbids. Where it makes a site's atoms differ, the largest is given. An NQR line leaves out the hyperfine field of that order, which would split it.", "Our tests had no ²H, and no ¹⁴N in a molecule. Where water or a CH₃, NH₃ or NH₄ group turns, a measured coupling is an average, and can be far smaller.", "The remaining notes are on the crystal's structure and ground state.", "Without a U, the gap in r²SCAN+rVV10 of a compound with moments on an open d shell can be several times too narrow.", "r²SCAN+rVV10 can choose the wrong magnetic order, or give one to a crystal that really has none."], "caution": "Some of these results are doubtful; see the notes after them.", "values": {"sites": {"N": {"Vzz_1e21_V_per_m2": -5.31, "asymmetry": 0.02, "isotope": "14N", "quadrupole_coupling_size_MHz": 2.63, "highest_NQR_line_MHz": 1.98}, "H1": {"Vzz_1e21_V_per_m2": 2.76, "asymmetry": 0.06, "isotope": "2H", "quadrupole_coupling_size_MHz": 0.191, "highest_NQR_line_MHz": 0.146}, "H2": {"Vzz_1e21_V_per_m2": 2.88, "asymmetry": 0.08, "isotope": "2H", "quadrupole_coupling_size_MHz": 0.199, "highest_NQR_line_MHz": 0.153}, "H3": {"Vzz_1e21_V_per_m2": 2.88, "asymmetry": 0.04, "isotope": "2H", "quadrupole_coupling_size_MHz": 0.199, "highest_NQR_line_MHz": 0.152}, "H4": {"Vzz_1e21_V_per_m2": 2.86, "asymmetry": 0.06, "isotope": "2H", "quadrupole_coupling_size_MHz": 0.198, "highest_NQR_line_MHz": 0.151}, "Cu": {"Vzz_1e21_V_per_m2": 2.83, "asymmetry": 0.67, "Vzz_axis": "towards a neighbouring O", "isotope": "63Cu", "quadrupole_coupling_size_MHz": 15.1, "highest_NQR_line_MHz": 8.09}, "C1": {"Vzz_1e21_V_per_m2": 3.39, "asymmetry": 0.51}, "C2": {"Vzz_1e21_V_per_m2": 2.41, "asymmetry": 0.21}, "C3": {"Vzz_1e21_V_per_m2": 3.23, "asymmetry": 0.78}, "C4": {"Vzz_1e21_V_per_m2": 3.63, "asymmetry": 0.19}, "C5": {"Vzz_1e21_V_per_m2": 2.23, "asymmetry": 0.25}, "C6": {"Vzz_1e21_V_per_m2": -2.32, "asymmetry": 0.8}, "C7": {"Vzz_1e21_V_per_m2": -1.97, "asymmetry": 0.43}, "C8": {"Vzz_1e21_V_per_m2": 2.47, "asymmetry": 0.79}, "C9": {"Vzz_1e21_V_per_m2": 2.89, "asymmetry": 0.16}, "O": {"Vzz_1e21_V_per_m2": 12.2, "asymmetry": 0.18, "isotope": "17O", "quadrupole_coupling_size_MHz": 7.56, "highest_NQR_line_MHz": 2.25}, "I": {"Vzz_1e21_V_per_m2": 108, "asymmetry": 0.13, "isotope": "127I", "quadrupole_coupling_size_MHz": 1803, "highest_NQR_line_MHz": 539}, "Cl": {"Vzz_1e21_V_per_m2": 35.3, "asymmetry": 0.04, "isotope": "35Cl", "quadrupole_coupling_size_MHz": 69.7, "highest_NQR_line_MHz": 34.9}}}, "structure": {"cell": {"a": 4.787, "b": 10.76, "c": 17.489, "beta": 90.35}, "sites": [["N", "4e", 0.2406, 0.0851, 0.9272], ["H", "4e", 0.0973, 0.2361, 0.4364], ["H", "4e", 0.1072, 0.2457, 0.1943], ["H", "4e", 0.2399, 0.701, 0.7246], ["H", "4e", 0.4348, 0.1536, 0.3392], ["Cu", "2a", 0, 0, 0], ["C", "4e", 0.2167, 0.0535, 0.1939], ["C", "4e", 0.2405, 0.1749, 0.17], ["C", "4e", 0.2464, 0.2039, 0.908], ["C", "4e", 0.3835, 0.6677, 0.6815], ["C", "4e", 0.3862, 0.5407, 0.6621], ["C", "4e", 0.3889, 0.622, 0.42], ["C", "4e", 0.4196, 0.0035, 0.8944], ["C", "4e", 0.4355, 0.2087, 0.1142], ["C", "4e", 0.4356, 0.2485, 0.8536], ["O", "4e", 0.2046, 0.6466, 0.4721], ["I", "4e", 0.4672, 0.107, 0.5785], ["Cl", "4e", 0.0218, 0.5165, 0.2351]], "relaxed_in": "r²SCAN+rVV10", "starting_structure": "a measured one from the Crystallography Open Database"}, "ground_state": {"method": "r²SCAN+rVV10", "program": "dft", "energy_above_hull_meV_per_atom": 321, "magnetic_order": "ferromagnetic", "kind_of_order_is_decided_in_this_method": false}, "notes_on_the_results": {"notes": ["By Löwdin's projections, Cu's d orbitals hold 9.31 electrons, and dxy + dx²−y² − (dxz + dyz)/2 − dz² is +0.28, with z along the axis of Vzz. These counts move charge from anions to cations, so they compare only between sites with like neighbours, and to about 0.03 electron. A positive imbalance makes Vzz more positive, but uneven p orbitals, which aren't counted, often outweigh it.", "Where the asymmetry is near 1, Vzz's sign and axis say little.", "The remaining notes are on the crystal's structure and ground state.", "Its volume ends 5% smaller than in the measured structure from which it began. The calculation leaves out thermal and zero-point expansion.", "The crystal's relaxation began in space group P2_1 with 70 atoms in the primitive cell, and ended within 0.03 Å of the higher symmetry of space group P2_1/c.", "The magnetic order is undecided, since the lowest states are too close to rank with confidence."]}, "run_times": {"this_property": ["r²SCAN+rVV10 single point with electric field gradients (70 atoms, 48 k-points, spin-polarised): 3.1 min on 16 vCPUs (Intel Xeon).", "r²SCAN+rVV10 single point (70 atoms, 48 k-points, spin-polarised): 4.1 min on 16 vCPUs (Intel Xeon).", "Together these used 1.9 vCPU-hours."]}}